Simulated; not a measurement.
{"formula": "Ca2Fe2Si2C", "space_group": "C2/m", "property": "electric field gradients and quadrupole couplings", "method": {"name": "r²SCAN", "program": "dft", "known_error": "In our tests on 74 crystals, none a known magnet or with a U, 83 quadrupole couplings lay typically 10% from the measured ones, but small ones can be far off, and in four salts with nearly degenerate d orbitals Fe's Mössbauer splittings were mostly 1.6 to 3 times too large."}, "notes": ["The gradients are for atoms at rest. Vzz is the tensor's principal value of largest size. A coupling is the size of eQVzz/h, for the isotope's tabulated quadrupole moment Q (Stone, IAEA, INDC(NDS)-0833, 2021).", "The gradients are those of the magnetic state, whose order, uneven filling of the orbitals or slight distortion can give a site a gradient or an asymmetry that the structure's symmetry forbids. Where it makes a site's atoms differ, the largest is given. An NQR line leaves out the hyperfine field of that order, which would split it.", "The remaining notes are on the crystal's structure and ground state.", "r²SCAN puts the magnetic metals Cr, Fe and Co too low in energy beside many of their compounds, so one that has been made can seem unstable, most of all where that element is among its competing phases.", "r²SCAN can give a metal moments that are too large, or that the real one lacks, and can choose the wrong order."], "caution": "Some of these results are doubtful; see the notes after them.", "values": {"sites": {"Ca": {"Vzz_1e21_V_per_m2": 0.23, "asymmetry": 0.8, "Vzz_axis": "at 90° to its shortest bond (to C)", "isotope": "43Ca", "quadrupole_coupling_size_MHz": 0.228, "highest_NQR_line_MHz": 0.045}, "Fe": {"Vzz_1e21_V_per_m2": -1.17, "asymmetry": 0.88}, "Si": {"Vzz_1e21_V_per_m2": 4.35, "asymmetry": 0.58}, "C": {"Vzz_1e21_V_per_m2": -3.38, "asymmetry": 0.32}}}, "structure": {"cell": {"a": 10.678, "b": 3.975, "c": 6.981, "beta": 130.8}, "sites": [["Ca", "4i", 0.4351, 0, 0.7029], ["Fe", "4i", 0.1976, 0, 0.0886], ["Si", "4i", 0.1631, 0, 0.7273], ["C", "2a", 0, 0, 0]], "relaxed_in": "r²SCAN", "starting_structure": "a calculated one, made by putting other elements into a structure from the Materials Project or the Crystallography Open Database and relaxing it with the learned potential PET-OMat"}, "ground_state": {"method": "r²SCAN", "program": "dft", "energy_above_hull_meV_per_atom": 65, "magnetic_order": "antiferromagnetic"}, "notes_on_the_results": {"notes": ["At Fe, Si and C, a coarser mesh of k-points may change the gradient by up to a quarter, or by 0.04 × 10²¹ V/m² where it is small.", "Where the asymmetry is near 1, Vzz's sign and axis say little."]}, "run_times": {"this_property": ["r²SCAN single point with electric field gradients, 2 runs (7 atoms, spin-polarised): 2.1 min (1,728 k-points) and 4.0 min (3,600 k-points) on 16 vCPUs (AMD EPYC)."]}}